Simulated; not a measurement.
{"material": "amorphous SiO₂/largely crystalline HfO₂ with an oxide layer of 50% Ce and 50% Sn", "family": "dipole layers between amorphous silica and largely crystalline hafnia", "design": {"dopant": "Sn", "codopant": "Ce", "share": 50}, "added_cations_1e14_per_cm2": {"Ce": 3.63, "Sn": 3.63}, "method": "Learned potentials made this structure. NEP89 quenched the two films, and PET-MAD relaxed them, and then, with every mass set to 25 u, melted the middle of the stack at 5000 K, held it at 3200 K for 4.5 ps, cooled it to 1400 K in 9 ps and then to 100 K, and relaxed it. r²SCAN at 500 eV (PAW, Γ point, dipole correction) then relaxed it for up to 12 steps, towards 0.12 eV/Å. Atoms tagged 0 stayed where the potentials put them, and those tagged 2 moved as one body. The undoped stacks' and crystalline oxides' values were calculated beforehand in the DFT code, with the same PAW files. A threshold shift is the vacuum step of a blank, which is the same stack with a layer of HfO₂, less this stack's.", "check_against_measurements": "This method missed its check: for six elements, differences between mean shifts were 0.32 V off, where 0.25 was allowed and predicting no change gives 0.44. That supports a large change's direction, and not its size. The other quantities are unchecked. No measured shift was compared for Ce. No measured shift was compared for Sn.", "limits": "There is no silicon channel, gate metal or fixed charge, and the layer was put at the interface by hand. The potentials have no explicit long-range electrostatics. PET-MAD's energies favour large dipoles more than r²SCAN's do, so it probably exaggerates differences between layers. The slab's free faces can set its gap. The melt's height is fixed by an assumed volume for each oxide, which the added thickness mostly repeats.", "note": "This is one small glass. Its step scatters from glass to glass by 0.6 to 1.2 V, depending on the layer, so only the mean of many is a prediction. A state's shares are as the DFT code divides it among the atoms, and another division would give other shares.", "zero_of_the_shifts": "The blank only adds HfO₂ to HfO₂, which should shift nothing, yet its vacuum step lies 0.26 ± 0.05 V from that of the stack with no layer, for an unknown cause. So the zero of these shifts is unsure by about that much, and those from the blank were mostly more negative than the measured ones.", "threshold_shift_of_all_cells_V": {"mean": -0.331, "standard_error": 0.055, "cells": 119, "mean_from_the_stack_with_no_layer": -0.073}, "r2SCAN": {"vacuum_step_hafnia_less_silica_eV": -0.959, "slab_gap_eV": 1.445, "highest_filled_state_shares": {"O": 0.95, "Si": 0.0, "Hf": 0.04, "Sn": 0.0, "Ce": 0.0}, "lowest_empty_state_shares": {"O": 0.04, "Si": 0.0, "Hf": 0.0, "Sn": 0.0, "Ce": 0.96}, "threshold_shift_V": 0.192, "largest_force_left_eV_per_angstrom": 0.114, "dopants": {"Ce": {"effective_coordination_number": 5.13, "oxygen_bond_angstrom": 2.221, "share_of_its_oxygens_on_Si": 0.55, "share_of_its_oxygens_on_Hf": 0.5}, "Sn": {"effective_coordination_number": 5.03, "oxygen_bond_angstrom": 2.03, "share_of_its_oxygens_on_Si": 0.65, "share_of_its_oxygens_on_Hf": 0.41}}, "Si_O_Si_bridges": 34, "oxygens_on_one_Si": 28, "O_O_bonds": 0}, "structure_from_the_learned_potentials": {"cell_angstrom": [10.5, 10.5, 30.0], "elements": "O Si Si O O Si Si O O Si O O O O O O Si Si O O O O O Si O O O O O Si O O Si Si Si O O O O O Si O Si O O Si O Si O O O O O O Si Si Si O Si O Si O O O O O Si Si Si O O O O O Hf O O O O O Hf O Hf O Hf O O O O Hf O O O O O Hf O Hf Hf O Hf O O Hf Hf O O O O Hf O O Hf O O Hf Hf O Hf Hf O Hf Hf O O O Hf O O O O Hf O Hf O O Hf Hf O O O O O O O Sn O O O O Ce O O Sn O Ce Ce O O O O Sn O O O Sn Ce O", "tags": "100010010110110111110011000011111010011100101100100110011100101100100111222212212121221211222221122221211212112212211212111111212112211222111111111111111111111111111111", "positions_angstrom": [[10.182, 1.408, 14.024], [0.858, 0.258, 6.849], [0.683, 7.931, 6.501], [0.767, 7.976, 8.131], [7.636, 7.762, 11.15], [5.648, 7.048, 6.755], [1.409, 3.101, 6.914], [8.94, 9.419, 14.223], [6.904, 7.275, 5.703], [7.32, 3.257, 14.585], [0.131, 5.223, 16.545], [8.52, 2.298, 8.376], [5.87, 6.499, 18.911], [4.156, 3.621, 9.053], [2.857, 6.079, 8.221], [0.809, 9.919, 15.407], [0.737, 1.076, 15.17], [1.123, 2.273, 11.642], [2.825, 6.804, 12.438], [2.114, 8.76, 10.194], [10.346, 3.455, 6.656], [1.143, 9.414, 5.967], [9.126, 3.832, 10.464], [9.776, 9.233, 15.581], [4.306, 6.373, 6.1], [8.108, 4.556, 7.155], [7.948, 8.412, 7.788], [8.141, 2.042, 5.903], [1.966, 1.412, 12.702], [8.951, 2.292, 10.014], [9.824, 6.425, 11.433], [3.487, 8.845, 14.052], [5.29, 1.341, 15.083], [8.178, 8.204, 6.167], [4.096, 7.594, 13.249], [1.36, 10.481, 8.372], [1.685, 6.778, 5.973], [2.513, 2.58, 10.757], [6.185, 9.347, 9.776], [10.467, 1.699, 10.675], [8.206, 0.493, 6.457], [6.148, 6.028, 7.904], [2.613, 3.709, 9.541], [6.993, 0.261, 7.552], [3.35, 0.662, 17.697], [7.488, 5.103, 16.696], [1.627, 2.932, 8.501], [8.802, 3.104, 6.98], [9.908, 8.7, 10.007], [5.395, 8.51, 7.485], [6.852, 3.969, 9.406], [2.174, 5.009, 10.395], [4.966, 8.075, 11.864], [9.749, 0.4, 6.971], [2.838, 5.842, 6.627], [5.348, 4.069, 10.112], [9.809, 6.131, 15.471], [10.218, 7.671, 15.803], [6.639, 9.308, 8.22], [1.596, 1.596, 6.281], [8.986, 7.319, 10.334], [2.412, 4.269, 6.341], [4.714, 1.139, 13.584], [4.881, 6.539, 14.16], [9.667, 7.594, 5.978], [8.064, 9.692, 5.462], [6.38, 8.766, 11.308], [0.899, 9.18, 9.222], [7.376, 5.182, 8.472], [8.426, 6.23, 9.22], [7.879, 3.634, 16.059], [4.602, 2.579, 15.91], [4.624, 6.495, 22.727], [4.294, 8.245, 24.538], [3.145, 9.995, 24.112], [7.102, 4.745, 24.491], [2.936, 8.173, 16.921], [9.547, 8.248, 24.535], [7.145, 9.998, 22.532], [0.422, 1.81, 16.612], [0.481, 1.245, 23.005], [3.317, 4.762, 20.655], [5.738, 4.744, 23.013], [2.365, 1.291, 15.267], [3.148, 2.995, 24.109], [1.85, 4.75, 24.488], [3.624, 3.017, 18.827], [7.151, 6.489, 22.53], [5.862, 5.198, 16.73], [7.15, 9.872, 20.434], [4.621, 2.995, 22.719], [4.62, 9.998, 22.727], [9.872, 6.499, 22.722], [1.849, 1.245, 24.478], [9.546, 4.75, 24.538], [1.708, 10.03, 20.417], [3.096, 8.455, 20.054], [8.401, 6.496, 24.115], [5.736, 1.247, 23.016], [9.544, 1.241, 24.533], [8.4, 2.996, 24.12], [0.69, 10.326, 18.774], [1.896, 2.999, 22.525], [7.58, 2.811, 20.236], [3.133, 9.787, 15.737], [7.151, 2.996, 22.534], [6.045, 1.26, 20.877], [9.872, 2.999, 22.73], [0.77, 1.367, 20.94], [2.134, 2.967, 20.432], [9.866, 9.995, 22.717], [7.105, 8.245, 24.484], [10.067, 4.544, 18.889], [1.896, 9.992, 22.524], [1.9, 6.495, 22.525], [4.514, 4.828, 15.205], [4.809, 4.72, 19.253], [4.29, 1.25, 24.537], [2.531, 2.454, 17.083], [3.148, 6.494, 24.113], [0.76, 4.723, 20.765], [4.764, 1.306, 19.158], [2.008, 6.513, 20.37], [6.933, 1.639, 14.733], [8.698, 4.556, 20.457], [2.992, 4.41, 16.659], [0.487, 4.749, 23.01], [0.824, 6.311, 18.713], [1.853, 8.247, 24.482], [1.164, 3.184, 18.635], [0.793, 8.199, 20.936], [8.399, 9.995, 24.114], [7.102, 1.25, 24.492], [9.72, 0.905, 18.178], [8.387, 8.395, 19.951], [4.292, 4.741, 24.532], [0.485, 8.249, 23.007], [5.734, 8.246, 23.013], [8.416, 0.848, 19.832], [5.91, 8.256, 20.888], [6.056, 4.691, 20.837], [3.276, 4.009, 13.583], [3.249, 1.063, 20.441], [5.035, 10.421, 15.808], [6.099, 2.954, 18.9], [3.783, 2.391, 12.489], [5.836, 10.072, 18.842], [8.278, 5.445, 18.069], [2.408, 6.198, 15.03], [8.005, 1.356, 10.902], [4.615, 8.198, 18.675], [3.368, 6.216, 18.639], [6.01, 4.043, 14.153], [1.798, 5.338, 13.345], [5.27, 3.032, 11.358], [7.579, 6.522, 20.288], [3.303, 6.903, 10.111], [10.295, 5.627, 13.934], [5.009, 5.607, 10.497], [9.111, 10.061, 16.812], [8.192, 6.056, 15.529], [9.371, 4.677, 12.208], [8.379, 3.372, 13.341], [0.712, 3.763, 12.361], [6.744, 9.891, 12.385], [1.988, 6.222, 17.013], [8.37, 0.58, 12.939], [9.021, 2.836, 18.626]]}, "structure_after_r2SCAN": {"cell_angstrom": [10.5, 10.5, 30.0], "elements": "O Si Si O O Si Si O O Si O O O O O O Si Si O O O O O Si O O O O O Si O O Si Si Si O O O O O Si O Si O O Si O Si O O O O O O Si Si Si O Si O Si O O O O O Si Si Si O O O O O Hf O O O O O Hf O Hf O Hf O O O O Hf O O O O O Hf O Hf Hf O Hf O O Hf Hf O O O O Hf O O Hf O O Hf Hf O Hf Hf O Hf Hf O O O Hf O O O O Hf O Hf O O Hf Hf O O O O O O O Sn O O O O Ce O O Sn O Ce Ce O O O O Sn O O O Sn Ce O", "tags": "100010010110110111110011000011111010011100101100100110011100101100100111222212212121221211222221122221211212112212211212111111212112211222111111111111111111111111111111", "positions_angstrom": [[10.454, 1.318, 13.85], [0.858, 0.258, 6.849], [0.683, 7.931, 6.501], [0.767, 7.976, 8.131], [7.72, 7.699, 11.102], [5.648, 7.048, 6.755], [1.409, 3.101, 6.914], [9.293, 9.284, 14.031], [6.904, 7.275, 5.703], [7.596, 3.132, 14.36], [0.478, 5.091, 16.311], [8.52, 2.298, 8.376], [6.296, 6.295, 18.692], [4.154, 3.673, 9.005], [2.857, 6.079, 8.221], [1.146, 9.816, 15.186], [1.071, 0.97, 14.932], [1.222, 2.124, 11.584], [3.012, 6.773, 12.333], [2.135, 8.748, 10.17], [10.346, 3.455, 6.656], [1.143, 9.414, 5.967], [9.273, 3.8, 10.349], [10.127, 9.116, 15.394], [4.306, 6.373, 6.1], [8.108, 4.556, 7.155], [7.948, 8.412, 7.788], [8.141, 2.042, 5.903], [2.121, 1.176, 12.528], [9.003, 2.258, 9.977], [9.966, 6.399, 11.294], [3.708, 8.754, 13.955], [5.597, 1.179, 14.833], [8.178, 8.204, 6.167], [4.295, 7.51, 13.154], [1.36, 10.481, 8.372], [1.685, 6.778, 5.973], [2.572, 2.508, 10.676], [6.245, 9.349, 9.779], [10.496, 1.583, 10.679], [8.206, 0.493, 6.457], [6.148, 6.028, 7.904], [2.627, 3.712, 9.542], [6.993, 0.261, 7.552], [3.712, 0.491, 17.424], [7.82, 4.968, 16.468], [1.627, 2.932, 8.501], [8.802, 3.104, 6.98], [9.917, 8.736, 9.993], [5.395, 8.51, 7.485], [6.852, 3.969, 9.406], [2.248, 4.998, 10.467], [5.092, 8.058, 11.774], [9.749, 0.4, 6.971], [2.838, 5.842, 6.627], [5.354, 4.048, 10.083], [10.143, 6.033, 15.284], [10.566, 7.561, 15.642], [6.639, 9.308, 8.22], [1.596, 1.596, 6.281], [9.057, 7.293, 10.269], [2.412, 4.269, 6.341], [4.981, 0.976, 13.35], [5.159, 6.446, 13.974], [9.667, 7.594, 5.978], [8.064, 9.692, 5.462], [6.505, 8.741, 11.284], [0.899, 9.18, 9.222], [7.376, 5.182, 8.472], [8.464, 6.22, 9.162], [8.175, 3.504, 15.823], [4.93, 2.431, 15.662], [5.103, 6.29, 22.435], [4.773, 8.039, 24.246], [3.625, 9.789, 23.82], [7.582, 4.54, 24.2], [3.298, 8.015, 16.731], [10.026, 8.042, 24.244], [7.625, 9.793, 22.241], [0.792, 1.682, 16.387], [0.961, 1.04, 22.714], [3.793, 4.558, 20.387], [6.218, 4.539, 22.722], [2.699, 1.201, 15.008], [3.628, 2.789, 23.818], [2.33, 4.545, 24.196], [4.046, 2.824, 18.551], [7.631, 6.284, 22.239], [6.188, 5.076, 16.494], [7.593, 9.696, 20.141], [5.101, 2.79, 22.427], [5.099, 9.792, 22.436], [10.352, 6.293, 22.431], [2.328, 1.04, 24.186], [10.026, 4.545, 24.247], [2.175, 9.827, 20.122], [3.578, 8.262, 19.791], [8.881, 6.29, 23.824], [6.216, 1.042, 22.725], [10.024, 1.035, 24.242], [8.879, 2.791, 23.829], [1.167, 10.123, 18.468], [2.375, 2.794, 22.234], [7.993, 2.668, 19.969], [3.434, 9.706, 15.643], [7.631, 2.79, 22.242], [6.482, 1.078, 20.575], [10.351, 2.794, 22.438], [1.223, 1.164, 20.631], [2.585, 2.765, 20.16], [10.345, 9.79, 22.425], [7.584, 8.039, 24.192], [10.49, 4.349, 18.625], [2.375, 9.787, 22.233], [2.38, 6.289, 22.234], [4.817, 4.706, 14.969], [5.246, 4.512, 18.971], [4.77, 1.044, 24.246], [2.908, 2.32, 16.832], [3.628, 6.289, 23.822], [1.231, 4.525, 20.485], [5.209, 1.117, 18.863], [2.461, 6.319, 20.101], [7.221, 1.515, 14.485], [9.168, 4.394, 20.2], [3.332, 4.276, 16.44], [0.966, 4.544, 22.719], [1.233, 6.136, 18.466], [2.332, 8.042, 24.191], [1.567, 2.979, 18.388], [1.263, 7.996, 20.638], [8.879, 9.789, 23.822], [7.582, 1.044, 24.201], [10.175, 0.745, 17.985], [8.829, 8.237, 19.627], [4.772, 4.535, 24.241], [0.965, 8.043, 22.716], [6.214, 8.041, 22.722], [8.87, 0.683, 19.606], [6.376, 8.076, 20.591], [6.545, 4.437, 20.534], [3.497, 3.848, 13.422], [3.706, 0.857, 20.148], [5.377, 10.267, 15.572], [6.527, 2.756, 18.59], [3.904, 2.184, 12.361], [6.259, 9.876, 18.55], [8.634, 5.257, 17.838], [2.725, 6.028, 14.803], [8.043, 1.317, 10.835], [5.076, 7.982, 18.395], [3.794, 6.034, 18.375], [6.307, 3.946, 13.917], [2.064, 5.199, 13.111], [5.313, 2.931, 11.239], [8.042, 6.348, 20.017], [3.419, 6.954, 10.064], [10.601, 5.592, 13.726], [5.05, 5.577, 10.528], [9.474, 9.939, 16.628], [8.526, 5.954, 15.334], [9.59, 4.638, 12.078], [8.669, 3.262, 13.15], [0.864, 3.605, 12.305], [6.954, 9.81, 12.374], [2.362, 6.097, 16.778], [8.671, 0.434, 12.759], [9.424, 2.67, 18.365]]}, "run_times": ["melt and quench of 2 cells with the learned potential PET-MAD, 64 runs (168 atoms): 2,200 to 5,643 s each on 4 vCPUs (AMD EPYC, Intel Xeon).", "r²SCAN relaxation, 127 runs (168 atoms): 482 to 7,716 s each on 16 vCPUs (AMD EPYC, Intel Xeon).", "HSE06 single point, 4 runs (168 atoms): 494 to 1,278 s each on 16 vCPUs (AMD EPYC, Intel Xeon)."]}